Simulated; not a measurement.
{"formula": "In4As3P", "space_group": "P-43m", "property": "point defect", "of": {"defect": "interstitial H"}, "method": {"name": "DD-RSH-CAM supercell at one k-point, with the atoms relaxed from where r²SCAN+rVV10 left them after a search in PBEsol, and corrected for its size, with r²SCAN+rVV10's changes of energy in a larger supercell of 96 atoms", "program": "VASP 6.6.1, with our DFT code for the band gap and the permittivities, and pydefect 0.10.1 for the correction", "known_error": "Hydrogen's levels were 0.13 eV from measured ones on average in eight semiconductors; those tests had no larger supercell and no relaxation in the hybrid."}, "notes": ["Those differ slightly, which adds to the error of any difference between the runs, and can by itself fail a check.", "Charges from +1 to −1 were calculated, in a supercell of 48 atoms whose images lie 10.4 Å apart. There, at one mean-value k-point, away from Γ, VASP relaxed 16 defect structures with PBEsol, and then, with r²SCAN+rVV10, the best at each charge that the defect held. A relaxation stops, often at its first step in the second functional, once it is predicted to gain under 4 meV more in the first or 8 meV in the second, and that gain is counted. One that runs out of steps may have up to 50 meV left. The size correction (after Kumagai and Oba) uses a static permittivity of 13.9, from our DFT code's perturbation theory with r²SCAN. That functional gives this crystal a direct gap of only 0.37 eV, so the permittivity is a rough one, from a coarse k-mesh that avoids the points of high symmetry.", "A shallow level's depth isn't the hybrid's own, since the model takes its mass and permittivity from the study in r²SCAN."], "caution": "Some of these results are doubtful; see the notes after them.", "values": {"host_band_gap_eV": 0.71, "stable_charges": [1, 0], "transition_levels": [{"charges": "+1/0", "above_valence_band_eV": 0.71, "below_conduction_band_eV": 0.0, "kind": "shallow donor"}]}, "structure": {"cell": {"a": 6.032}, "sites": [["In", "4e", 0.246, 0.246, 0.246], ["As", "3c", 0, 0.5, 0.5], ["P", "1a", 0, 0, 0]], "relaxed_in": "r²SCAN+rVV10", "starting_structure": "an ordered model of a disordered alloy, made by putting other elements into a structure from the Materials Project or the Crystallography Open Database and relaxing it with the learned potential PET-OMat"}, "ground_state": {"method": "r²SCAN+rVV10", "program": "our DFT code", "energy_above_hull_meV_per_atom": 3, "magnetic_order": "none"}, "notes_on_the_results": {"notes": ["VASP then relaxed the perfect cell and three of the defect's structures in DD-RSH-CAM, on the same lattice but without dispersion forces. The perfect cell's atoms hardly moved. The valence-band top is the perfect cell's highest level, moved by r²SCAN's step from its k-point to the true top, and the gap of 0.7 eV is DD-RSH-CAM's by our DFT code. DD-RSH-CAM's share of exact exchange falls from 100% at short range to 8% at long range, which is the inverse of the crystal's electronic permittivity, and is half way between at 0.4 Å.", "With r²SCAN+rVV10, VASP also relaxed the states that are stable or nearly so in a larger supercell, of 96 atoms whose images lie 14.8 Å apart, and corrected them likewise. That changed their energies by +0.01 eV at +1. DD-RSH-CAM wasn't run in that cell, and its energies at those charges are given the same changes.", "As the Fermi level rises through the gap, the defect's charge goes from +1 to 0. (+1/0) is shallow: no deeper state of its electron was found, and a hydrogen-like model with a calculated band mass of 0.056 free-electron masses binds it by under 0.01 eV. No negative state was found to be stable in the gap (though the crossing (+1/−1) lies only 0.47 eV inside the conduction band).", "Counting from the valence-band top, the study from r²SCAN+rVV10's energies, in HSE06's gap of 0.7 eV, has (+1/0) shallow, under 0.01 eV from the conduction-band bottom by a hydrogen-like model.", "At a charge of +1, it has 1 P at 1.44 Å, and one In atom has moved 0.7 Å away from it.", "The defect's own relaxation in DD-RSH-CAM gained 0.01 eV at +1, 0.01 eV at 0 and 0.01 eV at −1.", "From H₂ gas at 1000 K and 1 bar, whatever else that would form, H⁺ costs 0.88 eV with the Fermi level at the valence-band top.", "Only its likeliest places were calculated, so a lower one may have been missed. With so narrow a gap in r²SCAN the bands are far from parabolic, so the band mass is rough, and so is a shallow level's depth. Only the nearest neighbours are listed, so longer bonds may be left out.", "Another form of this crystal is 1 meV per atom lower, so this one may be unstable to a distortion that this supercell can't hold.", "The remaining notes are on the crystal's structure and ground state.", "In r²SCAN+rVV10, a gap as narrow as this crystal's is often half the real one, or less."]}, "run_times": {"this_property": ["Our DFT code, r²SCAN DFPT permittivity and Born charges with their ground state (8 atoms, 256 k-points, further k-points of its own for the field's response): 25 s on 16 vCPUs (AMD EPYC).", "Our DFT code, RPA@r²SCAN dielectric matrix at one q-point with its ground state (8 atoms, 4 k-points, 916 empty bands, 150 eV screening cutoff): 16 s on 16 vCPUs (AMD EPYC).", "Our DFT code, DD-RSH-CAM single point (8 atoms, 5×5×5 k-mesh): 47 s on 16 vCPUs (AMD EPYC).", "Our DFT code, DD-RSH-CAM's screened stand-in single point with band energies (8 atoms, 5×5×5 k-mesh, bands at 2 k-points): 66 s on 16 vCPUs (AMD EPYC).", "Our DFT code, r²SCAN single point, 2 runs (8 atoms): 6 s (54 k-points) and 9 s (256 k-points) on 4 vCPUs (AMD EPYC).", "Our DFT code, r²SCAN single point with band energies, 4 runs (8 atoms, 5×5×5 k-mesh): from 6 s (bands at 2 k-points) to 11 s (bands at 4 k-points) on 4 vCPUs (AMD EPYC), summing to 37 s.", "Our DFT code, HSE06 single point with band energies (8 atoms, 5×5×5 k-mesh, bands at 2 k-points): 53 s on 16 vCPUs (AMD EPYC).", "Our DFT code, r²SCAN DFPT permittivity and Born charges with their ground state (8 atoms, 54 k-points): 2.2 min on 4 vCPUs (AMD EPYC).", "Our DFT code, r²SCAN DFPT Γ-point phonons with their ground state (8 atoms, 54 k-points): 11 min on 4 vCPUs (AMD EPYC).", "pydefect, finite-size charge corrections, 21 runs: 1 to 3 s each on 4 vCPUs, summing to 45 s.", "Its runs, timed or not, include those on the perfect crystal, and the semilocal search for the defect's structures."]}}